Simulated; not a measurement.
{"material": "amorphous SiO₂/largely crystalline HfO₂ with an oxide layer of 75% Y and 25% Eu", "family": "dipole layers between amorphous silica and largely crystalline hafnia", "design": {"dopant": "Y", "codopant": "Eu", "share": 25}, "added_cations_1e14_per_cm2": {"Eu": 1.81, "Y": 5.44}, "method": "Learned potentials made this structure. NEP89 quenched the two films, and PET-MAD relaxed them, and then, with every mass set to 25 u, melted the middle of the stack at 5000 K, held it at 3200 K for 4.5 ps, cooled it to 1400 K in 9 ps and then to 100 K, and relaxed it. r²SCAN in VASP at 420 eV (PAW, Γ point, dipole correction) then relaxed it for up to 12 steps, towards 0.12 eV/Å. Atoms tagged 0 stayed where the potentials put them, and those tagged 2 moved as one body. A threshold shift is the vacuum step of a blank, which is the same stack with a layer of HfO₂, less this stack's. The learned potential is poor for open 4f shells, so it melted Y in place of Eu, and only the DFT relaxation tells the two apart. There Eu is trivalent, with its 4f electrons held in the core, so their levels are left out of the gap. Our DFT code has no PAW file of Eu, Gd or Yb with 4f in the core, so VASP calculated these cells. The undoped ones are our DFT code's.", "check_against_measurements": "This method missed its check: for six elements, differences between mean shifts were 0.32 V off, where 0.25 was allowed and predicting no change gives 0.44. That supports a large change's direction, and not its size. The other quantities are unchecked. No measured shift was compared for Eu. Measured with Y alone, in other stacks: −0.14 V for 0.1 nm of its oxide, and −0.22 V for 0.7 nm (Zheng et al., IEEE Transactions on Electron Devices, 2022).", "limits": "There is no silicon channel, gate metal or fixed charge, and the layer was put at the interface by hand. The potentials have no explicit long-range electrostatics. PET-MAD's energies favour large dipoles more than r²SCAN's do, so it probably exaggerates differences between layers. The slab's free faces can set its gap. The melt's height is fixed by an assumed volume for each oxide, which the added thickness mostly repeats.", "note": "This is one small glass. Its step scatters from glass to glass by 0.6 to 1.2 V, depending on the layer, so only the mean of many is a prediction. A state's shares are of its weight inside VASP's PAW spheres, and another division would give other shares.", "zero_of_the_shifts": "The blank only adds HfO₂ to HfO₂, which should shift nothing, yet its vacuum step lies 0.26 ± 0.05 V from that of the stack with no layer, for an unknown cause. So the zero of these shifts is unsure by about that much, and those from the blank were mostly more negative than the measured ones.", "threshold_shift_of_all_cells_V": {"mean": -0.601, "standard_error": 0.073, "cells": 128, "mean_from_the_stack_with_no_layer": -0.336}, "r2SCAN": {"vacuum_step_hafnia_less_silica_eV": -1.967, "slab_gap_eV": 3.771, "highest_filled_state_shares": {"O": 0.93, "Si": 0.01, "Hf": 0.01, "Y": 0.03, "Eu": 0.01}, "lowest_empty_state_shares": {"O": 0.17, "Si": 0.0, "Hf": 0.83, "Y": 0.0, "Eu": 0.0}, "threshold_shift_V": 0.061, "largest_force_left_eV_per_angstrom": 0.186, "dopants": {"Eu": {"effective_coordination_number": 5.56, "oxygen_bond_angstrom": 2.32, "share_of_its_oxygens_on_Si": 0.36, "share_of_its_oxygens_on_Hf": 0.73}, "Y": {"effective_coordination_number": 5.47, "oxygen_bond_angstrom": 2.265, "share_of_its_oxygens_on_Si": 0.64, "share_of_its_oxygens_on_Hf": 0.43}}, "Si_O_Si_bridges": 40, "oxygens_on_one_Si": 16, "O_O_bonds": 0}, "structure_from_the_learned_potentials": {"cell_angstrom": [10.5, 10.5, 29.0], "elements": "O O O O O Si O Si O O O O Si O Si O Si O Si O O O O Si O Si Si Si O Si O O O Si O Si Si O Si Si O O Si O O Si O Si O O O O O O O Si Si O O O O Si O O O O O O Si O O Si O Hf O O O O Hf Hf O O Hf O O Hf O O Hf O Hf O O O O O Hf O Hf O O O O O O O Hf O O O Hf Hf Hf O O Hf O Hf Hf O O O Hf Hf Hf O O O O O O Hf Hf Hf O O Hf O O O O O O Hf O Y O Eu Y Y O O O Eu Y Y O O Y O O O O O", "tags": "00010111010101100110000000010110111000000010110111001100010111111011110112222121121122112121222212112222122121122112121222111122211211121111121211111111111111111111", "positions_angstrom": [[1.98, 3.914, 7.813], [7.871, 2.614, 7.93], [5.545, 5.747, 6.434], [4.324, 7.411, 9.348], [4.013, 0.08, 5.854], [1.575, 0.693, 12.301], [2.345, 6.751, 11.06], [1.65, 3.455, 13.677], [9.98, 6.447, 5.053], [7.048, 3.923, 12.302], [4.756, 4.007, 8.202], [8.589, 4.7, 9.53], [0.583, 4.335, 8.542], [6.185, 9.024, 10.368], [3.443, 7.832, 10.626], [0.914, 9.46, 8.792], [7.845, 2.907, 6.315], [1.166, 2.192, 12.822], [2.095, 10.402, 9.42], [8.814, 4.104, 5.794], [8.344, 1.584, 5.48], [6.611, 7.559, 8.112], [1.002, 4.284, 5.399], [5.262, 9.753, 6.47], [1.362, 9.98, 6.278], [8.335, 0.04, 6.002], [10.143, 5.045, 5.893], [0.247, 9.11, 14.022], [5.351, 8.254, 5.847], [5.965, 8.625, 11.946], [1.566, 8.111, 14.198], [2.798, 0.661, 8.106], [0.57, 3.963, 14.784], [6.868, 2.479, 11.419], [2.904, 0.168, 13.005], [9.176, 7.733, 5.691], [5.084, 4.227, 6.633], [10.095, 8.07, 6.988], [2.203, 3.553, 6.224], [0.196, 9.522, 7.343], [6.27, 3.27, 6.065], [4.989, 9.603, 8.057], [3.594, 2.31, 15.684], [9.394, 0.018, 7.257], [8.208, 2.299, 10.496], [4.92, 4.145, 9.824], [2.123, 1.965, 5.92], [2.152, 5.126, 11.031], [9.575, 8.046, 13.682], [5.809, 5.391, 10.26], [6.756, 10.362, 6.342], [8.835, 9.25, 5.073], [4.412, 7.96, 11.951], [5.588, 2.776, 10.447], [10.26, 2.956, 8.715], [2.582, 0.539, 6.507], [6.294, 7.138, 6.564], [2.972, 9.32, 10.262], [7.734, 7.048, 5.883], [6.624, 5.087, 14.788], [6.786, 1.361, 12.502], [7.651, 4.279, 13.817], [8.733, 5.434, 13.322], [1.728, 4.765, 12.611], [1.598, 0.848, 10.647], [10.331, 5.324, 7.495], [3.433, 4.303, 10.539], [0.914, 4.939, 10.015], [8.711, 3.142, 9.199], [6.564, 2.498, 18.053], [3.7, 4.014, 5.816], [5.556, 8.42, 8.994], [7.695, 9.247, 15.51], [1.85, 7.34, 22.42], [5.348, 0.657, 23.947], [0.1, 0.97, 22.121], [5.347, 3.464, 23.885], [9.37, 6.462, 16.004], [8.851, 2.09, 22.415], [5.419, 0.975, 18.706], [8.121, 4.442, 17.284], [1.848, 0.657, 23.942], [4.049, 6.1, 19.271], [0.002, 0.9, 17.741], [5.352, 8.717, 23.893], [5.351, 7.341, 22.424], [2.107, 7.473, 20.345], [4.658, 6.265, 17.388], [3.601, 10.005, 23.519], [6.265, 9.764, 17.873], [0.102, 10.007, 23.517], [2.695, 4.552, 19.239], [3.6, 0.971, 22.127], [8.851, 5.904, 23.945], [5.346, 5.903, 23.947], [7.104, 8.749, 21.942], [2.353, 2.788, 18.344], [0.1, 6.223, 22.125], [10.257, 0.812, 19.657], [5.364, 7.391, 20.285], [1.849, 5.903, 23.94], [3.6, 6.224, 22.125], [1.846, 3.464, 23.88], [7.1, 6.225, 22.132], [4.974, 1.532, 15.423], [3.594, 3.493, 21.93], [0.098, 4.753, 23.509], [5.33, 10.009, 20.149], [0.1, 8.744, 21.939], [8.641, 10.059, 19.252], [0.061, 4.226, 19.885], [3.596, 4.754, 23.511], [5.349, 2.089, 22.418], [1.357, 2.236, 20.116], [1.323, 9.897, 19.691], [7.101, 10.007, 23.523], [5.589, 2.157, 20.335], [1.849, 2.089, 22.411], [7.017, 8.688, 19.706], [1.853, 8.715, 23.888], [8.849, 3.465, 23.884], [0.095, 3.495, 21.926], [8.886, 9.876, 16.937], [5.095, 8.25, 16.927], [0.22, 8.018, 19.714], [8.995, 2.3, 20.233], [7.098, 3.498, 21.932], [7.1, 0.974, 22.133], [8.852, 8.716, 23.897], [10.398, 8.528, 17.826], [2.271, 1.613, 16.387], [7.098, 4.754, 23.516], [7.053, 3.528, 19.748], [3.351, 9.403, 20.012], [8.791, 7.594, 20.283], [8.855, 0.658, 23.944], [8.873, 6.179, 17.908], [3.914, 3.331, 16.979], [5.663, 4.834, 19.247], [0.456, 3.515, 18.036], [3.566, 8.27, 18.448], [3.609, 8.747, 21.937], [8.158, 2.949, 14.54], [8.851, 7.343, 22.425], [8.691, 4.815, 19.771], [6.874, 0.782, 14.536], [7.054, 7.493, 12.28], [5.9, 4.426, 16.846], [0.147, 6.177, 14.274], [7.674, 5.737, 11.078], [0.193, 6.094, 18.994], [3.407, 0.822, 18.715], [0.039, 9.853, 15.49], [9.537, 2.882, 16.316], [1.728, 9.993, 17.049], [3.748, 8.966, 13.991], [5.856, 9.588, 13.215], [8.306, 1.126, 16.324], [7.514, 7.33, 14.482], [0.369, 10.192, 12.81], [3.093, 3.185, 14.388], [3.633, 9.404, 16.132], [5.374, 7.67, 15.106], [7.299, 7.443, 18.025]]}, "structure_after_r2SCAN": {"cell_angstrom": [10.5, 10.5, 29.0], "elements": "O O O O O Si O Si O O O O Si O Si O Si O Si O O O O Si O Si Si Si O Si O O O Si O Si Si O Si Si O O Si O O Si O Si O O O O O O O Si Si O O O O Si O O O O O O Si O O Si O Hf O O O O Hf Hf O O Hf O O Hf O O Hf O Hf O O O O O Hf O Hf O O O O O O O Hf O O O Hf Hf Hf O O Hf O Hf Hf O O O Hf Hf Hf O O O O O O Hf Hf Hf O O Hf O O O O O O Hf O Y O Eu Y Y O O O Eu Y Y O O Y O O O O O", "tags": "00010111010101100110000000010110111000000010110111001100010111111011110112222121121122112121222212112222122121122112121222111122211211121111121211111111111111111111", "positions_angstrom": [[1.98, 3.914, 7.813], [7.871, 2.614, 7.93], [5.545, 5.747, 6.434], [4.29, 7.447, 9.31], [4.013, 0.08, 5.854], [1.588, 0.792, 12.206], [2.315, 6.834, 11.023], [1.651, 3.535, 13.569], [9.98, 6.447, 5.053], [7.143, 4.051, 12.151], [4.756, 4.007, 8.202], [8.585, 4.682, 9.508], [0.583, 4.335, 8.542], [6.207, 9.043, 10.323], [3.436, 7.887, 10.596], [0.914, 9.46, 8.792], [7.845, 2.907, 6.315], [1.122, 2.267, 12.75], [2.087, 10.431, 9.403], [8.814, 4.104, 5.794], [8.344, 1.584, 5.48], [6.611, 7.559, 8.112], [1.002, 4.284, 5.399], [5.262, 9.753, 6.47], [1.362, 9.98, 6.278], [8.335, 0.04, 6.002], [10.143, 5.045, 5.893], [0.317, 9.2, 13.878], [5.351, 8.254, 5.847], [5.988, 8.676, 11.9], [1.641, 8.225, 14.148], [2.798, 0.661, 8.106], [0.626, 4.045, 14.72], [6.878, 2.574, 11.365], [2.921, 0.316, 12.945], [9.176, 7.733, 5.691], [5.084, 4.227, 6.633], [10.095, 8.07, 6.988], [2.203, 3.553, 6.224], [0.196, 9.522, 7.343], [6.27, 3.27, 6.065], [4.989, 9.603, 8.057], [3.627, 2.489, 15.518], [9.394, 0.018, 7.257], [8.204, 2.268, 10.467], [4.929, 4.232, 9.802], [2.123, 1.965, 5.92], [2.146, 5.213, 10.986], [9.668, 8.097, 13.607], [5.83, 5.492, 10.187], [6.756, 10.362, 6.342], [8.835, 9.25, 5.073], [4.442, 7.988, 11.897], [5.585, 2.871, 10.43], [10.26, 2.956, 8.715], [2.582, 0.539, 6.507], [6.294, 7.138, 6.564], [2.967, 9.381, 10.279], [7.734, 7.048, 5.883], [6.696, 5.229, 14.587], [6.727, 1.514, 12.495], [7.738, 4.398, 13.654], [8.856, 5.528, 13.21], [1.714, 4.857, 12.548], [1.618, 0.954, 10.568], [10.331, 5.324, 7.495], [3.449, 4.422, 10.515], [0.907, 4.982, 9.99], [8.715, 3.124, 9.191], [6.54, 2.71, 17.729], [3.7, 4.014, 5.816], [5.553, 8.422, 8.976], [7.814, 9.37, 15.338], [1.935, 7.489, 22.087], [5.433, 0.806, 23.614], [0.185, 1.12, 21.788], [5.432, 3.613, 23.552], [9.362, 6.458, 15.959], [8.936, 2.239, 22.082], [5.501, 1.178, 18.392], [8.025, 4.59, 17.374], [1.933, 0.806, 23.609], [4.069, 6.208, 19.166], [0.119, 1.097, 17.503], [5.436, 8.866, 23.56], [5.436, 7.49, 22.091], [2.162, 7.606, 20.048], [4.534, 6.46, 17.284], [3.686, 10.155, 23.186], [6.373, 9.946, 17.646], [0.187, 10.157, 23.184], [2.596, 4.737, 19.108], [3.684, 1.121, 21.794], [8.935, 6.054, 23.612], [5.43, 6.053, 23.614], [7.189, 8.898, 21.609], [2.384, 2.918, 18.109], [0.185, 6.373, 21.792], [10.336, 1.007, 19.405], [5.401, 7.602, 19.98], [1.933, 6.053, 23.607], [3.684, 6.373, 21.792], [1.931, 3.614, 23.547], [7.184, 6.374, 21.799], [5.039, 1.744, 15.397], [3.678, 3.643, 21.597], [0.182, 4.902, 23.176], [5.431, 10.22, 19.879], [0.184, 8.894, 21.606], [8.834, 10.11, 18.985], [0.379, 4.569, 19.647], [3.681, 4.903, 23.178], [5.434, 2.239, 22.085], [1.461, 2.379, 19.882], [1.412, 10.104, 19.463], [7.186, 10.156, 23.19], [5.736, 2.318, 20.017], [1.934, 2.238, 22.078], [7.077, 8.89, 19.423], [1.938, 8.864, 23.556], [8.933, 3.615, 23.55], [0.18, 3.644, 21.593], [9.04, 10.031, 16.704], [5.154, 8.396, 16.793], [0.311, 8.259, 19.412], [8.927, 2.316, 19.955], [7.183, 3.647, 21.599], [7.185, 1.124, 21.8], [8.936, 8.866, 23.564], [10.592, 8.743, 17.522], [2.318, 1.778, 16.209], [7.183, 4.904, 23.183], [7.196, 3.71, 19.407], [3.451, 9.695, 19.754], [8.859, 7.699, 19.92], [8.94, 0.807, 23.611], [8.846, 6.328, 17.895], [3.844, 3.594, 16.771], [5.662, 4.985, 19.129], [0.514, 3.703, 17.876], [3.551, 8.639, 18.166], [3.693, 8.897, 21.604], [8.183, 3.069, 14.411], [8.936, 7.492, 22.092], [8.922, 4.947, 19.623], [6.881, 0.888, 14.477], [7.085, 7.563, 12.252], [5.849, 4.685, 16.613], [0.222, 6.258, 14.262], [7.714, 5.886, 10.936], [0.282, 6.355, 18.685], [3.494, 1.064, 18.502], [0.114, 10.068, 15.264], [9.539, 3.054, 16.223], [1.868, 10.124, 16.828], [3.781, 9.088, 13.859], [5.856, 9.698, 13.114], [8.33, 1.249, 16.216], [7.615, 7.416, 14.409], [0.423, 10.207, 12.609], [3.145, 3.289, 14.179], [3.821, 9.655, 15.915], [5.453, 7.742, 15.019], [7.228, 7.569, 17.803]]}, "run_times": ["melt and quench of 2 cells with the learned potential PET-MAD, 64 runs (164 atoms): 2,312 to 5,777 s each on 4 vCPUs (AMD EPYC, Intel Xeon).", "r²SCAN relaxation in VASP, 128 runs (164 atoms): 1,114 to 4,416 s each on 16 vCPUs (AMD EPYC, Intel Xeon).", "HSE06 single point in VASP, 4 runs (164 atoms): 1,417 to 2,151 s each on 16 vCPUs (AMD EPYC)."]}